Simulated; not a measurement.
{"property": "capture of carriers at a defect's level", "host": "monoclinic HfO₂", "formula": "HfO2", "space_group": "P2_1/c", "defect": "N on a site of O next to an interstitial H", "symbol": "N_O–H_i", "level": "(+1/0)", "lies_on": "site 2 of O's 2 kinds (3 Hf at a mean 2.08 Å in the crystal)", "series": ["Capture at the levels of N_O–H_i in monoclinic HfO₂", "Capture at the (+1/0) level of N_O in monoclinic HfO₂, alone and with a neighbouring defect", "Capture at the (+1/0) level of H_i in monoclinic HfO₂, alone and with a neighbouring defect"], "method": "Every value is calculated by DFT, and not measured, in our plane-wave PAW DFT code. Each is under its method's name: the screened hybrid HSE06; DD-r²SCAN, which is r²SCAN with a share of 1/ε∞ = 0.22 of unscreened exact exchange; the middle-range hybrid HISS; or plain r²SCAN, whose gap is too narrow. The cell has 144 sites, on r²SCAN's lattice, with one mean-value k-point and smooth cutoffs centred on 510 eV (HSE06 and HISS) and 540 eV (DD-r²SCAN and r²SCAN). Each charge's start came from a search of many sites, shapes and spins in r²SCAN and HSE06, on an earlier build. HSE06 relaxed those starts. To find two states that a downhill path joins, one charge's structure is then given the other charge and relaxed. Each method relaxed both states at those spins, and followed each along the line through the minima, with closed shells kept unpolarised. Lower electronic states were searched for at both minima's structures, and not at the other points. The points take a looser SCF tolerance than the default, which moved a test's energy by under 0.2 meV. Where the carrier leaves its orbital on the defect, the difference of the two curves is extended as a straight line. Levels have Kumagai and Oba's correction (Phys. Rev. B 89, 195205), and count from that method's own band edges. The ions beyond the cell are added, as a second vibration that a point charge displaces, to the relaxation energies, Huang–Rhys factors, light, barriers and cross-sections. Cross-sections follow Alkauskas, Yan and Van de Walle (Phys. Rev. B 90, 075202), on each method's anharmonic curves. All take HSE06's electron–phonon coupling with the bands within 26 meV of the edge, uncorrected for the cell's charge, and a point charge's Sommerfeld factor at HSE06's harmonic mean mass. That analysis is by our own code. There is no spin–orbit coupling, dispersion term, vibrational entropy or narrowing of the gap by vibrations.", "lab_check": {"result": "This kind missed most of the marks that were set before it was compared with measurements. Only its levels passed. The figures are HSE06's, mostly for Si, Ge and GaN, and no gate oxide or silicon nitride was checked.", "levels": "Passed in HSE06 and DD-r²SCAN, and missed in the other two. 55 of 57 were found, and missed by 0.13 eV on average (10% of the gap), and by up to 0.67. DD-r²SCAN's missed by 0.13, HISS's by 0.18 and r²SCAN's by 0.28. Differences within a host missed by 0.14 eV, which is 90% of their mean size, though those over 0.2 eV had the right sign in 93% of pairs. The only three in oxides (Ga₂O₃ and ZnO) were all about 0.4 eV too shallow (34 to 71% of their depth). HSE06's gaps of GaN and AlN are 8% too narrow, and the other hybrids' 5 to 16% too wide. Oxides' gaps may be further off.", "relaxation_energies": "Missed. 20 were too large by 0.17 eV on average (53% of the measured mean), as an offset and not a factor, and the other hybrids' were larger still. In GaN about 0.07 eV of that comes from how the measured ones are defined. Changes within a host were good to 28%, and those over 0.1 eV had the right sign in 96% of pairs. Ten phonon energies were 37% too low, largely as they leave out the ions beyond the cell.", "light": "Missed. All 16 energies were too low, by 0.45 eV on average (17%; DD-r²SCAN's missed by 12% and HISS's by 11%) and by up to 1.3 in ZnO, though changes over 0.2 eV within a host all had the right sign. Ten widths in GaN were within 11% on average, but their order was unreliable.", "cross_sections": "Missed badly. 30 of 44 got a value. The 16 that release under three times their relaxation energy were off by a median factor of 10, and by up to 10⁵. The other 14 were off by a median factor of about 6,000, and by up to 10¹⁰ or more, nearly all too low, as were all 7 at attractive centres.", "barriers": "Missed. The cross-sections' own had a value for only 11, which missed by 0.02 eV on average, or as much as their size. Of the 16 classical barriers on the curves, 8 were under 0.1 eV, and the rest were 0.12 to 2.3 eV. So a high barrier or a small cross-section here doesn't show that the real capture is slow."}, "known_error": "A random sample, of 69 levels of 25 defects, was repeated in HSE06 in a cell about twice as large, at one k-point. In gaps over 2 eV the levels moved by 0.3% of the gap on average, the relaxation energies by 1.5% of their mean and the barriers by 5% of theirs. In narrower gaps those were 1.3%, 7% and 27%, the last mostly in a few cases. Cross-sections typically moved under twofold, but at worst by over 10⁵ (in Ge). By the later, fuller set of those repeats, about one in nine distances between the minima, and one in seven Huang–Rhys factors, moved by 10% or more. Searching 26 crossings in all coordinates changed their barriers by about 20% of their mean, and lowered 5 by over 0.1 eV. In a small cell, VASP's HSE06 repeated 172 sums of the two relaxation energies to 0.3% of their mean in the wider gaps, and to 0.5% in the narrower. In one more it ended in another electronic state, and was 55% higher. A barrier that rests on an extended curve is rough. Searching 61 defects again, with three times the random moves, found a lower state at 7 of their 183 stable charges (4%).", "definitions": "Q is the mass-weighted distance along the straight line from the higher charge's minimum (x = 0) to the lower's (x = 1). A charge's relaxation energy is its energy at the other's structure above its own minimum. Its phonon energy is from the cell's curvature along Q about that minimum, and its Huang–Rhys factor counts the phonons in its relaxation. A barrier on the curves is the least classical energy at which the two states meet, with the carrier at its band's edge. Tunnelling or a crossing off the line can make a real activation energy far lower, and a repulsive centre's field adds to it. Marcus's is (released − λ)²/4λ, for the mean relaxation energy λ, where the two are within twofold. A capture is inverted if it releases more than the final charge's relaxation energy. Light's energies are vertical ones, between the level and that band's edge. They're given where they lie in the gap and both charges keep the carrier on the defect, and don't show that it glows. A width is at half height, for a Gaussian. It takes one vibration along the line for all those in the cell, and so is narrower than they would give wherever soft and stiff ones both take part. A cross-section is for direct capture by many phonons alone, into one final structure, and is the coefficient over √(3kT/m), with the density-of-states mass. It leaves out capture through excited or hydrogen-like states, other vibrations, Auger capture and light, so a real one can be far larger. The carrier is taken to be in its band, though many oxides trap holes by themselves. A host's atom between the sites, with an empty site beside it, has sometimes just swung aside by about 1 Å, with its bonds whole. A small v is a vacancy.", "notes_with_values_in_HSE06_unless_they_name_another_method": ["In this host HSE06 traps a hole with no defect, about 0.11 eV from its band's edge. So a defect binds one only by as much as its level is deeper than that.", "Some of these results are doubtful; see the notes after them."], "band_gap_eV": {"HSE06": 5.72, "DD-r²SCAN": 6.58, "HISS": 6.58, "r²SCAN": 4.59}, "level_above_valence_band_eV": {"HSE06": 1.17, "DD-r²SCAN": 1.67, "HISS": 1.72, "r²SCAN": 0.54}, "distance_between_the_minima_u½Å": {"HSE06": 2.84, "DD-r²SCAN": 2.92, "HISS": 2.99, "r²SCAN": 2.65}, "longest_move_of_an_atom_Å": {"HSE06": 0.24, "DD-r²SCAN": 0.24, "HISS": 0.24, "r²SCAN": 0.22}, "part_of_each_relaxation_energy_from_ions_beyond_the_cell_eV": 0.28, "states": [{"charge": 1, "net_spin_μB": 1, "structure_in_HSE06": "One H lies between the sites, with 1 N at 1.02 Å, 3 O at 2.08 to 2.38 Å and 1 Hf at 2.47 Å. One N lies 0.38 Å from a 3-fold site of O, with 1 H at 1.02 Å, 3 Hf at 2.17 to 2.50 Å and 4 O at 2.50 to 2.70 Å. Those two atoms are 1.02 Å apart.", "relaxation_is_a_rough_one_from_an_extended_curve_in": "r²SCAN", "relaxation_energy_eV": {"HSE06": 1.14, "DD-r²SCAN": 1.24, "HISS": 1.34, "r²SCAN": 0.91}, "phonon_energy_meV": {"HSE06": 30, "DD-r²SCAN": 31, "HISS": 31, "r²SCAN": 29}, "Huang_Rhys_factor": {"HSE06": 32.0, "DD-r²SCAN": 35.0, "HISS": 37.0, "r²SCAN": 25.0}}, {"charge": 0, "net_spin_μB": 0, "structure_in_HSE06": "One H lies between the sites, with 1 N at 1.02 Å, 3 O at 2.13 to 2.46 Å and 2 Hf at 2.37 to 2.49 Å. One N lies on a 3-fold site of O, with 1 H at 1.02 Å, 3 Hf at 2.11 to 2.19 Å and 2 O at 2.57 to 2.62 Å. Those two atoms are 1.02 Å apart.", "relaxation_energy_eV": {"HSE06": 1.38, "DD-r²SCAN": 1.43, "HISS": 1.5, "r²SCAN": 1.23}, "phonon_energy_meV": {"HSE06": 36, "DD-r²SCAN": 36, "HISS": 36, "r²SCAN": 35}, "Huang_Rhys_factor": {"HSE06": 34.0, "DD-r²SCAN": 36.0, "HISS": 37.0, "r²SCAN": 30.0}}], "electron_capture": {"reaction": "N_O–H_i(+1) + e⁻ → N_O–H_i(0)", "centre": "attractive", "energy_released_eV": {"HSE06": 4.55, "DD-r²SCAN": 4.91, "HISS": 4.85, "r²SCAN": 4.05}, "Marcus's_barrier_eV": {"HSE06": 2.14, "DD-r²SCAN": 2.38, "HISS": 2.08, "r²SCAN": 2.06}, "emitted_light_eV": {"HSE06": 3.17, "DD-r²SCAN": 3.48, "HISS": 3.35, "r²SCAN": 2.81}, "its_width_at_0_K_eV": {"HSE06": 0.58, "DD-r²SCAN": 0.58, "HISS": 0.6, "r²SCAN": 0.56}, "absorbed_light_that_frees_the_carrier_eV": {"HSE06": 5.69, "DD-r²SCAN": 6.15, "HISS": 6.19}, "doubts_on_the_cross_section": "In HSE06 the capture releases over three times its relaxation energy, where one vibration gives far too little, and other routes usually take over. An attractive centre often captures much faster through its hydrogen-like states.", "direct_multiphonon_cross_section_at_300_K_cm²": {"HSE06": "under 1e-24", "DD-r²SCAN": "under 1e-24", "HISS": "under 1e-24", "r²SCAN": "under 1e-24"}, "in_HSE06": {"coupling_eV_per_u½Å": 0.017, "coupling_taken_at": "N_O–H_i(0)", "Sommerfeld_factor_at_300_K": 10.0}}, "hole_capture": {"reaction": "N_O–H_i(0) + h⁺ → N_O–H_i(+1)", "centre": "neutral", "energy_released_eV": {"HSE06": 1.17, "DD-r²SCAN": 1.67, "HISS": 1.72, "r²SCAN": 0.54}, "barrier_rests_on_an_extended_curve_in": "DD-r²SCAN and r²SCAN", "barrier_on_the_curves_eV": {"HSE06": 0.0, "DD-r²SCAN": 0.05, "HISS": 0.04, "r²SCAN": 0.05}, "Marcus's_barrier_eV": {"HSE06": 0.0, "DD-r²SCAN": 0.02, "HISS": 0.02, "r²SCAN": 0.07}, "emitted_light_eV": {"DD-r²SCAN": 0.43, "HISS": 0.38}, "absorbed_light_that_frees_the_carrier_eV": {"HSE06": 2.55, "DD-r²SCAN": 3.1, "HISS": 3.22, "r²SCAN": 1.77}, "doubts_on_the_cross_section": "The coupling along the line is very weak, as it is where symmetry forbids it, so other vibrations, or a band just past the edge, may carry the capture.", "direct_multiphonon_cross_section_at_300_K_cm²": {"HSE06": 3.3e-17, "DD-r²SCAN": 1e-17, "HISS": 1.4e-17, "r²SCAN": 5.6e-18}, "its_range_among_the_hybrids_in_decades": 0.5, "in_HSE06": {"coupling_eV_per_u½Å": 0.001, "coupling_taken_at": "N_O–H_i(+1)", "Sommerfeld_factor_at_300_K": 1.0, "coefficient_at_300_K_cm³_per_s": 2.2e-10, "cross_section_cm²": {"150 K": 5.2e-17, "450 K": 2.4e-17}, "its_activation_energy_near_300_K_eV": -0.02}}, "agreement_between_methods": {"the_level_lies": {"in the gap's lower half": "HSE06, DD-r²SCAN, HISS and r²SCAN"}, "the_lower_barrier_on_the_curves_is": {"the hole's": "HSE06, DD-r²SCAN, HISS and r²SCAN"}, "the_electron's_capture_is": {"inverted": "HSE06, DD-r²SCAN, HISS and r²SCAN"}, "the_hole's_capture_is": {"inverted": "HSE06, DD-r²SCAN and HISS", "not inverted": "r²SCAN"}, "range_of_λ_among_the_hybrids_as_percent_of_its_mean": 12}, "atoms_in_HSE06": {"orbital_that_takes_the_carrier": "By Löwdin's projections at x = 0.5 and one k-point, which can make like atoms differ, it has 60% on N1 (mostly p), 8% on O4 (mostly p) and 6% on Hf3 (mostly d), and 2% on the half of the atoms that is furthest from the defect.", "bonds_and_near_distances_that_change_most_Å_from_+1_to_0": ["Hf3–N1 2.501 → 2.191", "Hf1–H1 2.638 → 2.486", "Hf2–H1 2.474 → 2.370", "O8–Hf1 2.127 → 2.219", "Hf3–O9 2.057 → 2.145", "Hf2–N1 2.193 → 2.111"], "columns": "atom | place at x = 0, in Å from the defect's middle | move to x = 1, in Å | moments at x = 0 and 1, in μB | Bader charges likewise", "nearest_atoms": ["H1 | -0.22 0.38 0.26 | -0.01 -0.06 -0.20 | 0.03 0.00 | 0.38 0.33", "N1 | 0.22 -0.38 -0.26 | 0.00 -0.02 -0.24 | 0.65 0.00 | -1.14 -1.57", "O1 | 0.90 2.13 0.36 | -0.03 -0.01 0.00 | 0.00 0.00 | -1.36 -1.37", "Hf2 | 2.17 0.63 -0.32 | -0.08 -0.04 -0.02 | 0.02 0.00 | 2.73 2.73", "O2 | -1.94 1.58 1.29 | -0.01 0.01 0.00 | 0.00 0.00 | -1.42 -1.42", "O3 | -1.49 1.66 -1.30 | -0.05 0.04 -0.01 | 0.02 0.00 | -1.41 -1.41", "O4 | -0.15 -1.39 2.00 | -0.03 -0.04 0.05 | 0.10 0.00 | -1.32 -1.36", "Hf3 | -0.47 0.18 -2.59 | 0.04 -0.04 0.08 | 0.05 0.00 | 2.75 2.74", "O5 | -1.92 -1.00 -1.53 | -0.12 0.00 -0.01 | 0.04 0.00 | -1.40 -1.41", "O6 | 1.27 1.18 -2.19 | 0.04 0.03 -0.07 | 0.03 0.00 | -1.36 -1.36", "Hf4 | -1.33 0.12 2.74 | 0.01 -0.01 -0.01 | 0.00 0.00 | 2.77 2.77", "O7 | -2.48 -0.93 1.09 | 0.01 0.01 -0.01 | 0.00 0.00 | -1.41 -1.41", "O8 | -1.98 -3.60 1.32 | 0.00 0.00 -0.01 | 0.00 0.00 | -1.40 -1.41", "O9 | -1.10 1.61 -3.93 | 0.00 0.01 0.01 | 0.01 0.00 | -1.39 -1.41"]}, "curves_in_HSE06": {"columns": "x | Q in u½Å | the cell's energy in eV above its own minimum, of N_O–H_i(+1) | of N_O–H_i(0). Brackets mark a point that the curve leaves out, as one charge's electrons are changing their state there or before it, and a dash one that wasn't obtained.", "points": ["-1.67 | -4.73 | 2.607 | 7.021", "-1.23 | -3.50 | 1.405 | 5.040", "-0.81 | -2.31 | 0.604 | 3.401", "-0.40 | -1.13 | 0.143 | 2.074", "0.00 | 0.00 | 0.000 | 1.097", "0.25 | 0.71 | 0.056 | 0.631", "0.50 | 1.42 | 0.221 | 0.288", "0.75 | 2.13 | 0.492 | 0.074", "1.00 | 2.84 | 0.859 | 0.000", "1.35 | 3.82 | (1.362) | 0.156", "1.67 | 4.74 | – | 0.625", "1.98 | 5.62 | – | 1.431", "2.28 | 6.47 | – | 2.641"]}, "host_crystal": {"primitive_cell_Å": ["5.1136 0.0000 -0.0068", "0.0000 5.1816 0.0000", "-0.8647 0.0000 5.2237"], "supercell_matrix": [[-1, 2, -1], [1, 2, 1], [2, -1, -1]], "nearest_image_Å": 12.4, "means_over_directions_in_r²SCAN": {"optical_permittivity": 4.55, "static_permittivity": 17.6, "mean_longitudinal_optical_phonon_meV": 83}, "masses_of_one_band_and_valley_in_HSE06": {"electron": {"density_of_states": 1.6, "harmonic_mean": 1.3}, "hole": {"density_of_states": 3.1, "harmonic_mean": 2.7}}}, "notes_on_the_results": {"notes_with_values_in_HSE06_unless_they_name_another_method": ["N_O–H_i(+1) is never the lowest charge (a negative U), by at least 0.42 eV: +2 and 0 are equal at 1.60 eV from the valence band's edge."]}, "run_times": ["HSE06 relaxation and search for lower electronic states in our DFT code, 3 runs (145 atoms): 35 to 38 s each on one H200.", "HSE06 in our DFT code: both charges' relaxations, the points of both curves, and the searches for lower electronic states (145 atoms): 208 s on one H200.", "HSE06 relaxation of the perfect supercell, and band edges in the primitive cell, in our DFT code (144 atoms): 19 s on one H200.", "HSE06 electron–phonon couplings with the band edges in our DFT code (145 atoms): 162 s on one H200.", "DD-r²SCAN in our DFT code: both charges' relaxations, the points of both curves, and the searches for lower electronic states (145 atoms): 267 s on one H200.", "DD-r²SCAN relaxation of the perfect supercell, and band edges in the primitive cell, in our DFT code (144 atoms): 17 s on one H200.", "HISS in our DFT code: both charges' relaxations, the points of both curves, and the searches for lower electronic states (145 atoms): 355 s on one H200.", "HISS relaxation of the perfect supercell, and band edges in the primitive cell, in our DFT code (144 atoms): 49 s on one H200.", "r²SCAN in our DFT code: both charges' relaxations, the points of both curves, and the searches for lower electronic states (145 atoms): 774 s on 32 vCPUs (AMD EPYC).", "r²SCAN relaxation of the perfect supercell, and band edges in the primitive cell, in our DFT code (144 atoms): 20 s on 32 vCPUs (AMD EPYC)."]}